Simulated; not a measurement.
{"formula": "CdP2", "space_group": "I4_122", "property": "point defect", "of": {"defect": "Si on P's site"}, "method": {"name": "r²SCAN supercell at one k-point, searched from several starting structures in PBEsol, corrected for its size, and set against HSE06's band edges", "program": "VASP 6.6.1, with our DFT code for the band edges and the permittivity, and pydefect 0.10.1 for the correction", "known_error": "Twenty-four acceptors' levels were 0.26 eV from measured ones on average, and mostly too deep; formation energies were 0.5 eV off for Schottky and Frenkel pairs, nearly all in halides, and a like calculation of neutral oxygen vacancies was 0.8 eV off."}, "notes": ["Charges from +3 to −1 were calculated, in a supercell of 48 atoms whose images lie 11.0 Å apart. There, at one mean-value k-point, away from Γ, VASP relaxed 17 defect structures with PBEsol, and then, with r²SCAN, the best at each charge that the defect held. A relaxation stops, often at its first step in the second functional, once it is predicted to gain under 4 meV more in the first or 8 meV in the second, and that gain is counted. One that runs out of steps may have up to 50 meV left. The size correction (after Kumagai and Oba) uses a static permittivity of 12.7 to 14.9 by axis.", "Only the nearest neighbours are listed, so longer bonds may be left out."], "values": {"host_band_gap_eV": 1.37, "stable_charges": null, "transition_levels": [{"charges": "+1/-1", "above_valence_band_eV": null, "below_conduction_band_eV": null}], "formation_energy_with_fermi_level_at_valence_band_top_eV": {"+1": 1.85, "-1": 2.23}, "formation_energy_with_fermi_level_in_mid_gap_eV": 1.54, "growth_for_these_energies": {"favours_the_defect": "most", "chemical_potentials_from_elements_at_0_K_eV": {"Si": -0.61, "P": -0.23}, "in_equilibrium_with": ["solid Cd₃P₂ from the Materials Project", "solid CdSiP₂ from the Materials Project"]}}, "structure": {"cell": {"a": 7.75, "c": 4.481}, "sites": [["Cd", "4a", 0, 0, 0], ["P", "8f", 0.4234, 0.25, 0.125]], "relaxed_in": "r²SCAN", "starting_structure": "a calculated one from the Alexandria database"}, "ground_state": {"method": "r²SCAN", "program": "our DFT code", "energy_above_hull_meV_per_atom": 20, "magnetic_order": "none"}, "notes_on_the_results": {"notes": ["Aligned by the mean electrostatic potential, HSE06's valence-band top lies 0.26 eV below r²SCAN's, and its conduction-band bottom 0.12 eV above r²SCAN's, whose gap is 0.99 eV with the supercell's settings. Unless it is said below, a deep level stays put while those edges move, so its depth changes by that edge's shift.", "At a charge of −1, it has 2 P at 2.27 Å and 2 Cd at 2.55 Å, where P had 2 P at 2.21 Å and 2 Cd at 2.63 Å. At a charge of +1, it has 2 P at 2.20 Å and 1 Cd at 2.51 Å, where P had 2 P at 2.21 Å and 2 Cd at 2.63 Å (of which 1 Cd is now 3.58 Å away), and lies 0.7 Å off the site.", "This method gives each carrier all of its band edge's move from r²SCAN to HSE06, or none of it, though a carrier may really take a part. Carriers in a wide orbital are given all of it, which raises the calculated state by 0.5 eV at a charge of +3, 0.3 eV at +2 and 0.3 eV at 0, and may be too much. So the energy at a charge of +3, +2 or 0 turns on that, and isn't settled. That leaves the list of stable charges and the level (+1/−1) unsettled.", "These numbers aren't settled, and are only for information. The charges that came out stable are +1 and −1. With the Fermi level at the valence-band top, the formation energy came out at 2.86 eV at a charge of +3, 2.27 eV at +2 and 2.15 eV at 0. Counted from the valence-band top, the runs put the level (+1/−1) at 0.19 eV.", "The remaining notes are on the crystal's structure and ground state.", "The crystal lies 20 meV per atom above another structure of this formula, one from the Materials Project in space group P4_12_12.", "At its size, the gap in r²SCAN is typically 20 to 40% too narrow, by our tests, and can be under half the real one."]}, "run_times": {"this_property": ["Our DFT code, r²SCAN single point (6 atoms, 81 k-points): 5 s on 4 vCPUs (AMD EPYC).", "Our DFT code, HSE06 single point with band energies (6 atoms, 6×6×6 k-mesh, bands at 1 k-point): 45 s on 16 vCPUs (AMD EPYC).", "Our DFT code, r²SCAN single point with band energies (6 atoms, 192 k-points, bands at 4 k-points): 8 s on 4 vCPUs (AMD EPYC).", "Our DFT code, r²SCAN DFPT Γ-point phonons, permittivity and Born charges with their ground state (6 atoms, 108 k-points, 9×9×9 k-mesh for the density and further k-points of its own for the field's response): 92 s on 4 vCPUs (AMD EPYC).", "pydefect, finite-size charge corrections, 18 runs: 2 to 3 s each on 4 vCPUs (AMD EPYC), summing to 43 s.", "Its runs, timed or not, include those on the perfect crystal, and any on an element, but not those behind its hull of competing phases."]}}